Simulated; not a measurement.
{"step": "Al(acac)(CH3)2* → Al(acac)(CH3)* + CH3*", "abbreviations": {"acac": "acetylacetonate, C5H7O2"}, "face": "θ-CuAl₂(101)", "about": "Part of a network of reactions for the thermal atomic layer deposition of CuAl2 on itself. The slab was cut from the crystal at rev-vdW-DF2's lattice (a = 6.044, c = 4.870 Å), and is 6.3 Å thick, with its lowest 42% of atoms held and Al and Cu outermost. In rev-vdW-DF2 its surface energy is 20% above that of the lowest face that was tried, (001), at chemical potentials midway between those of the film's equilibria with its two neighbouring solids. In rev-vdW-DF2's tests of this slab with Cl, CO and an adatom, a finer k-mesh than the energies' moved an energy of adsorption by up to 0.03 eV (2.5%), a wider cell (where the site was the same) by 0.01 eV (1.1%), and more held layers by 0.11 eV (10.4%), where the percentages are of those energies' mean size. By rev-vdW-DF2's static energies this ending would take up more Al even at the film's Al-poor limit, so a lone fragment here binds to a face that would probably be partly covered. The film is taken to be this form of the crystal, though it may grow in another, or be amorphous.", "method": "Plane-wave PAW DFT in our DFT code. rev-vdW-DF2 made the structures and vibrations, from starts that learned potentials proposed, and r²SCAN+rVV10, optB88-vdW and RPBE are single points on those structures. optB88-vdW is close kin to rev-vdW-DF2, so their agreement shows little, and RPBE has no dispersion, so it binds large fragments too weakly. A star marks what is adsorbed. Each fragment is alone in its cell on a clean face, where a film that grows is crowded and rough. Energies are electronic, with no zero-point energy unless they say so. The slab is Al64Cu32, with its lowest 40 atoms held, in a cell of 1.88 nm² by 25 Å, with a dipole correction. Its k-mesh is 2×2 shifted for structures and 2×2 shifted for energies, which are extrapolated from a Gaussian smearing of 0.2 eV. Each energy had a search for lower electronic states. rev-vdW-DF2's also tested for a magnet, and the other methods have spin only where it found one. Wavenumbers are with the slab held still, so by the reduced mass the stretch of a bond to one of its atoms is too low, by up to about half where that atom is much the lighter. Reactants and products are each at their lowest found, and apart, from runs that aren't among those timed here. Free molecules and solids were relaxed in rev-vdW-DF2 too, in cells and meshes of their own, and each method has one cutoff for them and the slab. Atoms count as bonded within 1.22 times the sum of their covalent radii plus 0.1 Å, and hollows of different stacking aren't told apart.", "search": "The learned potential PET-MAD began 18 scans and 40 guesses with the bonds half made, and refined the lowest, which it also tried at 24 other places. Another learned potential climbed from 32 copies of the lowest tops. DFT tried 3 of the lowest paths, and a lower one may exist. Moves between sites and conformers are taken to be faster than the step. One calculator jumped between all these structures, which is the likely cause of any warning on its trajectory's energy.", "known_errors": ["Against 15 barriers of small molecules on Ru, Rh, Ir and NiAl, derived from measurements (three are those of functionals that match molecular beams, one of them RPBE), the mean absolute error was 0.41 eV (46% of the mean size) in rev-vdW-DF2, 0.50 (55%) in r²SCAN+rVV10, 0.35 (39%) in optB88-vdW and 0.16 (18%) in RPBE. On average rev-vdW-DF2 put the 7 from the gas 0.56 eV (77%) too low, the 5 splittings on the surface 0.29 eV (31%) too low and the 3 recombinations 0.28 eV (22%) too high. In rev-vdW-DF2, 29 differences between them of over 0.2 eV (0.87 on average) were 58% off, and 86% had the right sign. So rev-vdW-DF2 missed our pass mark (0.2 eV and 25%, with differences under 50% off and 85% right in sign). RPBE met it. Trends between faces are barely tested. No measured case had a halogen, a precursor or a large ligand, or was on Mo or a silicide.", "In all 26 whole reactions that were checked against tabulated enthalpies (of metal halides, carbonyls and RuO₄), all four methods put the way from the gaseous precursor to the film too far uphill, by a mean 1.6 to 1.9 eV a molecule (47% to 57% of the mean size). Their spread doesn't show this error, and how it's shared among the steps is unknown.", "A random 162 steps were searched again on PET-MAD alone, about three times as hard and from another seed. In rev-vdW-DF2 its top was over 0.1 eV lower (about 14% of a typical barrier) in 24, and that much higher in 11. Only 10 of the lower ones were converged saddles that lead to the products, and those were at most 0.5 eV lower.", "As a test of the program alone, VASP made r²SCAN+rVV10 single points on the same structures for 1099 steps of smaller fragments without spin. Its barriers differed from our DFT code's by a mean 0.004 eV (0.6% of their mean size), and by at most 0.03."], "outcome": "The top is a saddle that was converged on DFT's forces, with a negative curvature along its mode. DFT relaxations from its two sides gave the structures before and after it. Those could stop at 0.05 eV/Å, so either may be a shelf and no true minimum.", "top_above_the_reactants_eV": {"rev-vdW-DF2": 0.7, "r²SCAN+rVV10": 0.59, "optB88-vdW": 0.73, "RPBE": 0.68, "range": "0.14 eV, 21% of their mean size (0.14 eV without RPBE)"}, "top_above_the_free_molecule_eV": {"rev-vdW-DF2": -0.47, "r²SCAN+rVV10": -0.73, "optB88-vdW": -0.58, "RPBE": 1.34, "range": "2.07 eV, 265% of their mean size (0.26 eV without RPBE)", "signs": "differ, but only by RPBE's"}, "reaction_energy_eV": {"rev-vdW-DF2": -0.46, "r²SCAN+rVV10": -0.62, "optB88-vdW": -0.45, "RPBE": -0.5, "range": "0.17 eV, 33% of their mean size (0.17 eV without RPBE)", "signs": "agree"}, "rates": {"about": "By transition-state theory, at kT/h over the highest in free energy of the top and the two sides, with no tunnelling, diffusion or count of equivalent paths. Where two fragments meet, a constant is per site, and is to be multiplied by both coverages. The adsorbate's atoms vibrate harmonically on a rigid slab, with imaginary modes and those under 50 cm⁻¹ raised to that, which understates the entropy of what is loosely bound.", "°C": [200, 300, 400], "forward": {"rev-vdW-DF2_zero_point_change_to_the_top_eV": -0.02, "rev-vdW-DF2_prefactor_over_the_top_at_300_°C_per_s": "2.0e+12", "log10_rate_constant_per_s": {"rev-vdW-DF2": [5.0, 6.3, 7.2], "r²SCAN+rVV10": [6.2, 7.3, 8.0], "optB88-vdW": [4.7, 6.0, 7.0], "RPBE": [5.2, 6.4, 7.3], "range": [1.5, 1.3, 1.0], "range_without_RPBE": [1.5, 1.3, 1.0]}}, "backward": {"rev-vdW-DF2_zero_point_change_to_the_top_eV": 0.0, "rev-vdW-DF2_prefactor_over_the_top_at_300_°C_per_s": "1.0e+12", "log10_rate_constant_per_s": {"rev-vdW-DF2": [-0.3, 1.9, 3.4], "r²SCAN+rVV10": [-0.8, 1.4, 3.0], "optB88-vdW": [-0.6, 1.6, 3.2], "RPBE": [-0.6, 1.6, 3.1], "range": [0.5, 0.5, 0.4], "range_without_RPBE": [0.5, 0.5, 0.4]}}, "from_the_gas": {"about": "Of an ideal gas that is trapped at every collision, and then either leaves or takes this step, on 15 sites a nm².", "collisions_per_site_and_s_at_10_Pa": [6500.0, 5900.0, 5400.0], "log10_chance_per_collision": {"rev-vdW-DF2": [-3.0, -3.8, -4.3], "r²SCAN+rVV10": [-0.4, -1.5, -2.3], "optB88-vdW": [-1.8, -2.8, -3.5], "RPBE": [-22.3, -19.7, -17.9], "range": [21.9, 18.2, 15.6], "range_without_RPBE": [2.6, 2.3, 2.0]}}}, "in_rev-vdW-DF2": {"apart": {"Al(acac)(CH3)2*": "C to 1 Cu; O to 1 Al (×2)", "Al(acac)(CH3)*": "Al to 2 Al and 1 Cu; C to 1 Al; O to 1 Al (×2)", "CH3*": "C to 1 Al"}, "along_the_path": {"before": {"eV_against_the_top_on_the_structures_mesh": -0.5, "parting_Al1–C2_Å": 1.98, "bonded": "C to 1 Al; O to 1 Al; C to 1 Cu"}, "top": {"eV_against_the_top_on_the_structures_mesh": 0.0, "parting_Al1–C2_Å": 2.31, "bonded": "Al to 2 Al; C to 1 Al (×2); O to 1 Al; C to 1 Cu"}, "after": {"eV_against_the_top_on_the_structures_mesh": -0.16, "parting_Al1–C2_Å": 3.43, "bonded": "Al to 2 Al and 1 Cu; C to 1 Al (×2); O to 1 Al"}}, "at_the_top": {"bonds_to_the_slab_Å": {"Al1–Al(s)": [2.83, 2.96], "C2–Al(s)": [2.13], "C14–Al(s)": [2.05], "O15–Al(s)": [1.89], "C16–Cu(s)": [2.34]}, "own_bonds_Å": {"Al1–C2": 2.31, "Al1–C6": 1.95, "C10–C14": 1.52, "Al1–O15": 1.85, "C14–O15": 1.49, "C14–C16": 1.5, "C16–C18": 1.39, "C18–C19": 1.5, "Al1–O23": 1.81, "C18–O23": 1.32}, "bader_charge_e": -1.52, "bader_charges_e": {"Al1": 2.35, "C2": -0.88, "C6": -0.71, "C10": 0.02, "C14": -0.16, "O15": -1.44, "C16": -0.15, "C18": 0.64, "C19": 0.01, "O23": -1.33}, "work_function_eV": {"clean": 4.58, "with_it": 4.2}, "d_band_centre_of_the_bonded_atoms_when_clean_eV": -3.3, "largest_move_of_a_slab_atom_Å": 0.28, "wavenumbers_cm-1": "33i 64 89 100 113 117 123 125 141 155 174 192 204 219 238 257 279 317 325 367 405 435 487 554 562 593 605 610 654 663 690 718 730 764 895 943 993 997 1005 1073 1130 1186 1193 1223 1338 1349 1357 1366 1390 1400 1406 1408 1410 1423 1428 1485 2878 2907 2914 2922 2927 2974 2981 2981 2994 2998 3012 3034 3041", "structure_Å": "Al1 0.00 0.00 2.23; C2 1.37 -1.84 2.08; H3 2.48 -1.88 2.14; H4 1.10 -1.57 3.12; H5 0.99 -2.87 1.97; C6 1.03 1.10 3.47; H7 0.81 2.17 3.34; H8 0.81 0.84 4.52; H9 2.12 0.98 3.33; C10 -2.26 2.37 2.74; H11 -1.82 1.88 3.63; H12 -3.23 2.79 3.04; H13 -1.61 3.20 2.44; C14 -2.47 1.38 1.60; O15 -1.14 0.91 1.11; C16 -3.25 0.16 1.99; H17 -4.33 0.28 2.12; C18 -2.66 -0.89 2.70; C19 -3.48 -1.99 3.28; H20 -3.31 -2.02 4.37; H21 -3.14 -2.97 2.88; H22 -4.55 -1.87 3.08; O23 -1.36 -1.01 2.89; Al(s) -0.97 0.04 -0.56; Al(s) 1.40 -1.15 0.07; Al(s) -3.28 2.25 -0.08; Cu(s) -3.55 -0.57 -0.21"}}, "notes": ["Whatever has over nine atoms other than H is in a wider cell than the rest. Each energy is taken against its own cell's clean slab.", "In RPBE the reactant lies above the free molecule at this structure, so that method's rates here mean little.", "No barrier was sought between the gas and its adsorbed state."], "run_times": ["a search for a fragment's poses with the learned potential PET-MAD (119 atoms): 1,001 s on 16 vCPUs (AMD EPYC).", "a search for a step's saddles with the learned potential PET-MAD (119 atoms): 2,298 s on 16 vCPUs (Intel Xeon).", "rev-vdW-DF2 search for a saddle and its ends in our DFT code, with the learned potential PET-MAD choosing the steps (119 atoms): 3,575 s on 16 vCPUs (AMD EPYC).", "rev-vdW-DF2 relaxation of a slab in our DFT code (96 atoms): 142 s on 16 vCPUs (Intel Xeon).", "rev-vdW-DF2 single point on a slab in our DFT code, with a search for lower electronic states, 3 runs (96 to 119 atoms): 40 to 431 s each on 16 vCPUs (Intel Xeon).", "r²SCAN+rVV10 single point on a slab in our DFT code, with a search for lower electronic states, 2 runs (96 to 119 atoms): 136 to 387 s each on 16 vCPUs (Intel Xeon).", "optB88-vdW single point on a slab in our DFT code, with a search for lower electronic states, 2 runs (96 to 119 atoms): 31 to 52 s each on 16 vCPUs (AMD EPYC).", "RPBE single point on a slab in our DFT code, with a search for lower electronic states, 2 runs (96 to 119 atoms): 27 to 45 s each on 16 vCPUs (AMD EPYC).", "searches for saddles and their ends with a learned potential, and not DFT (119 atoms): 33 s on one shared H100.", "rev-vdW-DF2 force constants of an adsorbate by finite differences in our DFT code, 4 runs (119 atoms): 1,175 to 2,677 s each on 16 vCPUs (Intel Xeon)."]}